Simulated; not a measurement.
{"formula": "MnFeIr6", "space_group": "P4/mmm", "property": "Mössbauer parameters", "of": {"nucleus": "193Ir"}, "method": {"name": "r²SCAN", "program": "dft", "known_error": "These runs use the DFT code's usual PAW data, as the ground state did."}, "notes": ["The hyperfine field rests on the calculated magnetic order, leaves out its orbital and dipolar parts, which can be as large, and isn't given as a value. It has hardly been tested at this nucleus, and may be several times off.", "Spin–orbit coupling is left out, which can move the gradients at and beside Ir. In our tests it moved some heavy elements' by next to nothing, and Bi's in Bi₂Se₃ by over half.", "The gradients are those of the magnetic state, whose order, uneven filling of the orbitals or slight distortion can give a site a gradient or an asymmetry that the structure's symmetry forbids.", "The remaining notes are on the crystal's structure and ground state.", "r²SCAN puts the magnetic metals Cr, Fe and Co too low in energy beside many of their compounds, so one that has been made can seem unstable, most of all where that element is among its competing phases.", "r²SCAN can give a metal moments that are too large, or that the real one lacks, and can choose the wrong order."], "values": {"sites": {"Ir1": {"isomer_shift_mm_per_s": 0.43, "quadrupole_splitting_mm_per_s": -1.01, "Vzz_1e21_V_per_m2": -6.58, "asymmetry": 0, "Vzz_axis": "along c", "contact_hyperfine_field_T": null}, "Ir2": {"isomer_shift_mm_per_s": 0.4, "quadrupole_splitting_mm_per_s": -0.92, "Vzz_1e21_V_per_m2": -5.96, "asymmetry": 0, "Vzz_axis": "along c", "contact_hyperfine_field_T": null}, "Ir3": {"isomer_shift_mm_per_s": 0.41, "quadrupole_splitting_mm_per_s": -0.78, "Vzz_1e21_V_per_m2": -4.97, "asymmetry": 0.28, "Vzz_axis": "at right angles to c", "contact_hyperfine_field_T": null}}, "mean_isomer_shift_mm_per_s": 0.41}, "structure": {"cell": {"a": 3.816, "c": 7.617}, "sites": [["Mn", "1a", 0, 0, 0], ["Fe", "1b", 0, 0, 0.5], ["Ir", "1c", 0.5, 0.5, 0], ["Ir", "1d", 0.5, 0.5, 0.5], ["Ir", "4i", 0, 0.5, 0.2517]], "relaxed_in": "r²SCAN", "starting_structure": "a calculated one from the Alexandria database"}, "ground_state": {"method": "r²SCAN", "program": "dft", "energy_above_hull_meV_per_atom": 22, "magnetic_order": "ferrimagnetic"}, "notes_on_the_results": {"notes": ["The parameters are for atoms at rest. Velocities are for the γ ray of 73 keV. The splitting has the sign of eQVzz, for the ground level's tabulated quadrupole moment Q of +751 mb (Stone, IAEA, INDC(NDS)-0833, 2021). A site's number counts its element's sites in the structure's order.", "At Ir1 the calculation gives a contact hyperfine field of +40.8 T, counted as positive along the crystal's net spin moment.", "At Ir2 the calculation gives a contact hyperfine field of −28.9 T, counted as positive along the crystal's net spin moment.", "At Ir3 the calculation gives a contact hyperfine field of +9.4 T, counted as positive along the crystal's net spin moment.", "By Löwdin's projections in the DFT code, Ir1's d orbitals hold 7.95 electrons, and dxy + dx²−y² − (dxz + dyz)/2 − dz² is +0.09, with z along the axis of Vzz; Ir2's d orbitals hold 7.96 electrons, and dxy + dx²−y² − (dxz + dyz)/2 − dz² is +0.11, with z along the axis of Vzz; Ir3's d orbitals hold 7.96 electrons, and dxy + dx²−y² − (dxz + dyz)/2 − dz² is +0.10, with z along the axis of Vzz. These counts move charge from anions to cations, so they compare only between sites with like neighbours, and to about 0.03 electron. A positive imbalance makes Vzz more positive, but uneven p orbitals, which aren't counted, often outweigh it.", "The isomer shift is against Ir metal, from the density at the nucleus by a straight line that is fitted to the measured shifts of 7 sites. So few sites make the known error itself unsure, and five of them are complex ions, which we calculated in salts of our own choice."]}, "run_times": {"this_property": ["r²SCAN single point with electric field gradients (8 atoms, 3,584 k-points, spin-polarised): 1.9 min on 16 vCPUs (Intel Xeon).", "r²SCAN single point with electric field gradients on a coarser k-mesh as a check (8 atoms, 1,690 k-points, spin-polarised): 2.5 min on 4 vCPUs (Intel Xeon).", "r²SCAN single point (8 atoms, 810 k-points, spin-polarised): 83 s on 4 vCPUs (AMD EPYC).", "Together these used 45 vCPU-minutes."]}}